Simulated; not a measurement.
{"formula": "Cu3Mn(PO4)4", "space_group": "Pm", "property": "electric field gradients and quadrupole couplings", "method": {"name": "r²SCAN+U (U = 3 eV on Cu and 1.7 eV on Mn)", "program": "dft", "known_error": "In our tests on 74 crystals, none a known magnet or with a U, 83 quadrupole couplings lay typically 10% from the measured ones, but small ones can be far off, and in four salts with nearly degenerate d orbitals Fe's Mössbauer splittings were mostly 1.6 to 3 times too large."}, "notes": ["The gradients are for atoms at rest. Vzz is the tensor's principal value of largest size. A coupling is the size of eQVzz/h, for the isotope's tabulated quadrupole moment Q (Stone, IAEA, INDC(NDS)-0833, 2021). A site's number counts its element's sites in the structure's order.", "The gradients are those of the magnetic state, whose order, uneven filling of the orbitals or slight distortion can give a site a gradient or an asymmetry that the structure's symmetry forbids. Where it makes a site's atoms differ, the largest is given. An NQR line leaves out the hyperfine field of that order, which would split it.", "The remaining notes are on the crystal's structure and ground state.", "In our tests on ten oxides and oxychlorides of divalent Cu, the gap in r²SCAN with a U missed measured ones by 0.4 eV on average, and was from 1.0 too narrow to 0.4 too wide.", "r²SCAN+U can choose the wrong magnetic order, or give one to a crystal that really has none.", "Where Cu is beyond divalent, the gap and the moments can be false: r²SCAN with a U gave both to LaCuO₃, whose films are paramagnetic metals (Wang et al., arXiv:2504.07369, 2025)."], "caution": "Some of these results are doubtful; see the notes after them.", "values": {"sites": {"Cu1": {"Vzz_1e21_V_per_m2": -0.76, "asymmetry": 0.82, "Vzz_axis": "at 86° to its shortest bond (to O)", "isotope": "63Cu", "quadrupole_coupling_size_MHz": 4.05, "highest_NQR_line_MHz": 2.24}, "Cu2": {"Vzz_1e21_V_per_m2": 20.2, "asymmetry": 0.18, "Vzz_axis": "towards a neighbouring O", "isotope": "63Cu", "quadrupole_coupling_size_MHz": 108, "highest_NQR_line_MHz": 54.1}, "Cu3": {"Vzz_1e21_V_per_m2": 4.85, "asymmetry": 0.44, "Vzz_axis": "towards a neighbouring O", "isotope": "63Cu", "quadrupole_coupling_size_MHz": 25.8, "highest_NQR_line_MHz": 13.3}, "Mn": {"Vzz_1e21_V_per_m2": 1.58, "asymmetry": 0.78, "isotope": "55Mn", "quadrupole_coupling_size_MHz": 12.6, "highest_NQR_line_MHz": 3.45}, "P1": {"Vzz_1e21_V_per_m2": 2.54, "asymmetry": 0.71}, "P2": {"Vzz_1e21_V_per_m2": -2.4, "asymmetry": 0.49}, "P3": {"Vzz_1e21_V_per_m2": 1.6, "asymmetry": 0.74}, "P4": {"Vzz_1e21_V_per_m2": 2.63, "asymmetry": 0.93}, "O1": {"Vzz_1e21_V_per_m2": 9.41, "asymmetry": 0.62, "isotope": "17O", "quadrupole_coupling_size_MHz": 5.83, "highest_NQR_line_MHz": 1.64}, "O2": {"Vzz_1e21_V_per_m2": 9.92, "asymmetry": 0.47, "isotope": "17O", "quadrupole_coupling_size_MHz": 6.14, "highest_NQR_line_MHz": 1.77}, "O3": {"Vzz_1e21_V_per_m2": 9.17, "asymmetry": 0.35, "isotope": "17O", "quadrupole_coupling_size_MHz": 5.68, "highest_NQR_line_MHz": 1.66}, "O4": {"Vzz_1e21_V_per_m2": 10.8, "asymmetry": 0.68, "isotope": "17O", "quadrupole_coupling_size_MHz": 6.69, "highest_NQR_line_MHz": 1.87}, "O5": {"Vzz_1e21_V_per_m2": 10.9, "asymmetry": 0.49, "isotope": "17O", "quadrupole_coupling_size_MHz": 6.74, "highest_NQR_line_MHz": 1.94}, "O6": {"Vzz_1e21_V_per_m2": 10.3, "asymmetry": 0.32, "isotope": "17O", "quadrupole_coupling_size_MHz": 6.4, "highest_NQR_line_MHz": 1.88}, "O7": {"Vzz_1e21_V_per_m2": 11.2, "asymmetry": 0.24, "isotope": "17O", "quadrupole_coupling_size_MHz": 6.94, "highest_NQR_line_MHz": 2.06}, "O8": {"Vzz_1e21_V_per_m2": 9.85, "asymmetry": 0.42, "isotope": "17O", "quadrupole_coupling_size_MHz": 6.1, "highest_NQR_line_MHz": 1.77}, "O9": {"Vzz_1e21_V_per_m2": -12.1, "asymmetry": 0.2, "isotope": "17O", "quadrupole_coupling_size_MHz": 7.49, "highest_NQR_line_MHz": 2.23}, "O10": {"Vzz_1e21_V_per_m2": -10.3, "asymmetry": 0.39, "isotope": "17O", "quadrupole_coupling_size_MHz": 6.38, "highest_NQR_line_MHz": 1.86}, "O11": {"Vzz_1e21_V_per_m2": -12.0, "asymmetry": 0.18, "isotope": "17O", "quadrupole_coupling_size_MHz": 7.41, "highest_NQR_line_MHz": 2.21}, "O12": {"Vzz_1e21_V_per_m2": 10.7, "asymmetry": 0.78, "isotope": "17O", "quadrupole_coupling_size_MHz": 6.6, "highest_NQR_line_MHz": 1.81}}}, "structure": {"cell": {"a": 4.693, "b": 5.702, "c": 9.595, "beta": 90.88}, "sites": [["Cu", "1a", 0, 0, 0], ["Cu", "1a", 0.3664, 0, 0.501], ["Cu", "1b", 0.5034, 0.5, 0.9581], ["Mn", "1b", 0.8896, 0.5, 0.4519], ["P", "1a", 0.5484, 0, 0.8171], ["P", "1a", 0.8468, 0, 0.3129], ["P", "1b", 0.0568, 0.5, 0.1397], ["P", "1b", 0.3217, 0.5, 0.6355], ["O", "1a", 0.1664, 0, 0.3317], ["O", "1a", 0.2305, 0, 0.8401], ["O", "1a", 0.6033, 0, 0.6626], ["O", "1a", 0.7658, 0, 0.1587], ["O", "1b", 0.1276, 0.5, 0.2968], ["O", "1b", 0.2766, 0.5, 0.7904], ["O", "1b", 0.6375, 0.5, 0.6032], ["O", "1b", 0.7376, 0.5, 0.1205], ["O", "2c", 0.2113, 0.2924, 0.0655], ["O", "2c", 0.1525, 0.2978, 0.5599], ["O", "2c", 0.7104, 0.2081, 0.8917], ["O", "2c", 0.7035, 0.2168, 0.3862]], "relaxed_in": "r²SCAN+U (U = 3 eV on Cu and 1.7 eV on Mn)", "starting_structure": "a calculated one from the Materials Project"}, "ground_state": {"method": "r²SCAN+U", "program": "dft", "energy_above_hull_meV_per_atom": 112, "magnetic_order": "ferrimagnetic", "kind_of_order_is_decided_in_this_method": false}, "notes_on_the_results": {"notes": ["By Löwdin's projections, Cu1's d orbitals hold 9.01 electrons, and dxy + dx²−y² − (dxz + dyz)/2 − dz² is −0.13, with z along the axis of Vzz; Cu2's d orbitals hold 9.19 electrons, and dxy + dx²−y² − (dxz + dyz)/2 − dz² is +0.72, with z along the axis of Vzz; Cu3's d orbitals hold 9.03 electrons, and dxy + dx²−y² − (dxz + dyz)/2 − dz² is +0.27, with z along the axis of Vzz. These counts move charge from anions to cations, so they compare only between sites with like neighbours, and to about 0.03 electron. A positive imbalance makes Vzz more positive, but uneven p orbitals, which aren't counted, often outweigh it.", "Where the asymmetry is near 1, Vzz's sign and axis say little.", "The remaining notes are on the crystal's structure and ground state.", "The magnetic order is undecided, since the lowest states are too close to rank with confidence.", "The electrons with a U may settle in several states, and this is the lowest that a search found in this cell."]}, "run_times": {"this_property": ["r²SCAN+U single point with electric field gradients (24 atoms, 392 k-points, spin-polarised): 2.7 min on 16 vCPUs (AMD EPYC).", "r²SCAN+U single point (24 atoms, 392 k-points, spin-polarised): 2.8 min on 16 vCPUs (AMD EPYC).", "Together these used 89 vCPU-minutes."]}}